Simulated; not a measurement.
{"formula": "CoPt5", "space_group": "Cmmm", "property": "optical response and colour of a metal", "method": {"name": "r²SCAN", "program": "dft", "known_error": "In our tests on 21 metals, its reflectance near 633 nm missed the measured one by 4 percentage points in the median, but by 19 to 28 in copper, TiN and AuAl₂, and in an earlier test by 38 in VN."}, "notes": ["The spectrum is that of independent particles, without local fields or spin–orbit coupling. The free electrons' damping isn't calculated, but taken as 0.1 eV. The transitions between bands are smeared by 0.1 eV, and their lifetimes, which would smooth peaks and dips, are left out.", "A reflectance is a flat surface's at normal incidence, and the colour is that of its mirror reflection in daylight. They and ε are means over polarisations. The film is free-standing and has that mean ε, and the sunlight is AM1.5G. The sphere is far smaller than the wavelength, and a value for a range is a mean over photon energy.", "These are the figures of the magnetic order that is given, and can change much with that order. The plasma energy and colour can be far off if the moments are false.", "The lowest plasmon is taken as the first energy at which ε₁ rises through zero with an ε₂ under 2, or under 5 if that zero is sharp.", "The remaining notes are on the crystal's structure and ground state.", "r²SCAN can give a metal moments that are too large, or that the real one lacks, and can choose the wrong order."], "values": {"unscreened_plasma_energy_of_free_electrons_eV": 5.73, "least_unscreened_plasma_energy_over_polarisations_eV": 5.05, "polarisation_of_plasmon_and_onset": "along a", "lowest_plasmon_eV": null, "interband_onset_eV": null, "reflectance_percent": {"450 nm": 69, "550 nm": 70, "633 nm": 72, "650 nm": 72}, "permittivity_at_633_nm": {"ε1": -18, "ε2": 28}, "interband_ε2": {"0.5 eV": 123, "0.75 eV": 82, "1 eV": 68, "1.25 eV": 51, "1.5 eV": 39, "2 eV": 26, "3 eV": 13, "5 eV": 5.1}, "plasmonic_quality_−ε1/ε2_at_633_nm": 0.64, "colour_CIELAB": {"L*": 87, "a*": 1, "b*": 1, "C*": 1}, "sunlight_absorbed_by_an_opaque_piece_percent": 26, "daylight_through_a_10_nm_film_percent": 15, "width_of_hyperbolic_range_eV": 0.0, "absorption_of_a_small_sphere_in_water_um2_per_um3": {"400 to 700 nm": 11, "700 to 1350 nm": 2.5}, "mean_interband_ε2_from_800_to_2500_nm": 68}, "structure": {"cell": {"a": 3.873, "b": 11.729, "c": 3.903}, "sites": [["Co", "2a", 0, 0, 0], ["Pt", "2c", 0.5, 0, 0.5], ["Pt", "4i", 0, 0.3399, 0], ["Pt", "4j", 0, 0.1651, 0.5]], "relaxed_in": "r²SCAN", "starting_structure": "a calculated one from the Alexandria database"}, "ground_state": {"method": "r²SCAN", "program": "dft", "energy_above_hull_meV_per_atom": 0, "magnetic_order": "ferromagnetic"}, "notes_on_the_results": {"notes": ["The DFT code chose how many empty bands to sum for the spectrum, and its ε₁ includes the higher ones' part at each photon energy. The spectrum's run starts from the saved density of an earlier SCF, which was checked to have the ground state's energy and moments. That SCF may have taken several tries, with other starts or solvers. Those count in the run's time, but not in its input, iterations or warnings.", "The free electrons' plasma energy is 5.73 eV (6.2 along a, 5.1 along b and 5.9 along c). The plasmon is given for light polarised along a, where the crystal conducts best. That polarisation's ε₁ first rises through zero at 6.39 eV, but with an ε₂ of 3.8 that is too damped to count as a plasmon. With such a loss a zero counts only if its width is under a fifth of its energy, and this one's width is 3.30 eV. That polarisation has no plasmon up to 24 eV.", "For light polarised along a, the ε₂ of the transitions between bands is already over 1 at 0.3 eV, the lowest energy that is looked at, so no onset is given.", "The absorption of a small sphere of it in water has no strong, clear peak between 0.5 and 5 eV, but rises to 103 μm² per μm³ by 5 eV. The sphere's plasmon needs ε₁ near −3.5 and a small ε₂.", "From 6.34 eV to 6.43 eV, ε₁ is negative for one polarisation and positive for another. But to count as hyperbolic it has to be larger in size than ε₂ in both, and no such range is 0.05 eV wide. Within that stretch it comes nearest at 6.39 eV, where ε is −0.01 + 3.8i along a, −0.11 + 3.6i along b and 0.12 + 3.6i along c."]}, "run_times": {"this_property": ["r²SCAN single point with independent-particle optics (6 atoms, 1,280 k-points, k·p interpolation between the k-points, spin-polarised): 83 min on 16 vCPUs (Intel Xeon)."]}}